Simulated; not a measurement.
{"formula": "KCu4AsS4", "space_group": "P2_1", "property": "a calculation that gave no result", "of": "the paramagnet's gap, local moments and mass enhancement, from its d electrons' repulsion", "method": {"name": "DFT+DMFT, starting from the crystal as relaxed in r²SCAN", "program": "Quantum ESPRESSO 7.5", "settings": {"double_counting": "fixed", "bands": "pbesol", "kelvin": 600, "anion_u": true}, "in_general": "Dynamical mean-field theory solves open d shells' density–density repulsion by quantum Monte Carlo, without magnetic order, spin–orbit coupling or correlations between atoms. It starts from DFT, with a fixed U lowering anions' p levels. U is from linear response (±0.5 eV), and J 70% of the atom's. Gaps are mostly within 1 eV of measurement (Fe₂O₃'s is nearly doubled), γ within about threefold. Some Mott insulators stay metallic. This calculation starts from PBEsol's bands. In our tests its gaps on r²SCAN's and PBEsol's bands differed by up to about 0.8 eV, either way. On r²SCAN's its γ was lower in 9 of 10 metals, typically by 15%, and so further below measurement in 8. On r²SCAN's bands over a third of the high-spin oxides of Mn, Fe and Co didn't settle, and so got no values. On PBEsol's, the fluoride MnF₂'s gap is 2 to 4 eV too narrow. Quantum ESPRESSO gives the bands and U. TRIQS gives the orbitals and lattice sums, and w2dynamics the Monte Carlo, which TRIQS repeats. Our own scripts run the loop, fit the self-energy, and derive gaps, masses and γ."}, "notes": ["Its times may leave out other runs that it had begun."], "structure": {"cell": {"a": 6.498, "b": 6.388, "c": 9.571, "beta": 102.97}, "sites": [["K", "2a", 0.1749, 0, 0.1363], ["Cu", "2a", 0.1347, 0.4907, 0.3889], ["Cu", "2a", 0.2065, 0.143, 0.5462], ["Cu", "2a", 0.4242, 0.1156, 0.8739], ["Cu", "2a", 0.48, 0.8543, 0.514], ["As", "2a", 0.3014, 0.6392, 0.7474], ["S", "2a", 0.0375, 0.4421, 0.6017], ["S", "2a", 0.1138, 0.9059, 0.8082], ["S", "2a", 0.3438, 0.4379, 0.9481], ["S", "2a", 0.4391, 0.622, 0.341]], "relaxed_in": "r²SCAN", "starting_structure": "a measured one from the Crystallography Open Database"}, "notes_on_the_results": {"notes": ["In PBEsol without spin, the d shells of Cu1, Cu2, Cu3 and Cu4 have under 0.25 states in the nearest 1.5 eV of the filled bands or of the empty ones. That is this method's cut-off, so it finds no open shell to correlate."]}, "run_times": {"this_calculation": ["Quantum ESPRESSO, PBEsol ground state with its orbital projections (20 atoms): 74 s on 16 vCPUs (AMD EPYC)."]}}